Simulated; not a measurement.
{"formula": "ScZnIn", "space_group": "P6_3/mmc", "property": "magnetic ground state among collinear orders", "method": {"name": "r²SCAN", "program": "dft", "known_error": "On metals with no moment on V to Ni or in an f shell in our tests, it told rightly whether a magnet has a net moment or is an antiferromagnet in 4 of 7, gave moments to 7 of 18 that have no magnetic order, and made weak magnets' moments several times too large. Its competing phases and elements may have used any of our builds. Put on one zero, their energies agreed within 0.13 meV per atom in nine of ten, but about one magnetic run in fifty ended in another state."}, "notes": ["The moments are spins alone, and a site's is that within a sphere whose radius is about 0.4 of its atom's shortest bond.", "A label such as Sc1 counts that element's sites, in the structure's order."], "caution": "Some of these results are doubtful; see the notes after them.", "values": {"magnetic_order": "antiferromagnetic", "kind_of_order_is_decided_in_this_method": false, "net_moment_μB_per_formula_unit": 0.0, "site_moments_μB": {"Sc1": [0.14, -0.14], "Sc2": [0.13, -0.13]}, "list_of_orders": [{"order": "parallel spins", "energy_meV_per_magnetic_atom": -16.2}, {"order": "the ground state's order (spins opposed in 2/3 of the Sc1–Sc1 pairs at 4.56 Å)", "energy_meV_per_magnetic_atom": -9.6}, {"order": "no moments", "energy_meV_per_magnetic_atom": 0}]}, "structure": {"cell": {"a": 4.565, "c": 13.15}, "sites": [["Sc", "2a", 0, 0, 0], ["Sc", "2b", 0, 0, 0.25], ["Zn", "4f", "1/3", "2/3", 0.1346], ["In", "4f", "1/3", "2/3", 0.6201]], "relaxed_in": "r²SCAN", "starting_structure": "a calculated one from the Alexandria database"}, "ground_state": {"method": "r²SCAN", "program": "dft", "energy_above_hull_meV_per_atom": 43}, "notes_on_the_results": {"notes": ["By their coarse meshes of k-points, the list's energies can be several meV off.", "The crystal lies 43 meV per atom above another structure of this formula, one from OQMD in space group P6_3mc.", "The magnetic order is undecided, since the lowest states are too close to rank with confidence. The values are for one of them. Spins are parallel out to 3.29 Å, and opposed in 2/3 of the Sc1–Sc1 pairs at 4.57 Å and in 2/3 of the Sc2–Sc2 pairs at 4.57 Å. The spins form alternating (100) layers, 4.0 Å apart. DFT often gives a metal weak moments that the real one lacks, so this one's may not be real.", "This is the lowest state found from nine collinear starts. The list's distances and energies, per Sc, are from rougher runs with fewer k-points, on the structure relaxed from parallel spins. With the full k-points, and relaxed only where that promised a gain, this state lies 0.9 meV per Sc below parallel spins."]}}